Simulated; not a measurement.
{"formula": "Ti4VGa5", "space_group": "P4/mmm", "property": "magnetic ground state among collinear orders", "method": {"name": "r²SCAN", "program": "dft", "known_error": "On metals of V to Ni other than oxides and halides in our tests, it told rightly whether a magnet has a net moment or is an antiferromagnet in 82 of 96, made strong magnets' net moments 14% too large on average, and gave moments to 13 of 22 that have no magnetic order. Its competing phases and elements may have used any of our builds. Put on one zero, their energies agreed within 0.13 meV per atom in nine of ten, but about one magnetic run in fifty ended in another state."}, "notes": ["The moments are spins alone, and a site's is that within a sphere whose radius is about 0.4 of its atom's shortest bond.", "A label such as Ti1 counts that element's sites, in the structure's order.", "Plain r²SCAN's moments in the antiferromagnetic metals that we tested were about right where the measured ones are large, but 1 to 2 μB too high where those are about 2 μB or less. Plain r²SCAN also gives moments, small or large, to many metals that have no magnetic order."], "caution": "Some of these results are doubtful; see the notes after them.", "structure": {"cell": {"a": 2.774, "c": 19.774}, "sites": [["Ti", "2g", 0, 0, 0.1982], ["Ti", "2g", 0, 0, 0.399], ["V", "1a", 0, 0, 0], ["Ga", "1d", 0.5, 0.5, 0.5], ["Ga", "2h", 0.5, 0.5, 0.097], ["Ga", "2h", 0.5, 0.5, 0.2987]], "relaxed_in": "r²SCAN", "starting_structure": "a calculated one from the Alexandria database"}, "values": {"magnetic_order": "antiferromagnetic", "kind_of_order_is_decided_in_this_method": true, "net_moment_μB_per_formula_unit": 0.0, "site_moments_μB": {"Ti1": [0.4, -0.4], "Ti2": [0.2, -0.2], "V": [1.62, -1.62]}, "list_of_orders": [{"order": "the ground state's order (spins opposed in all of the V–V pairs at 2.76 Å and all at 19.79 Å)", "energy_meV_per_magnetic_atom": -108}, {"order": "spins opposed in all of the V–V pairs at 2.76 Å and none at 19.79 Å", "energy_meV_per_magnetic_atom": -97}, {"order": "spins opposed in half of the V–V pairs at 2.76 Å and all at 19.79 Å (0.5 μB on V)", "energy_meV_per_magnetic_atom": -4.3}, {"order": "spins opposed in half of the V–V pairs at 2.76 Å and none at 19.79 Å (0.5 μB on V)", "energy_meV_per_magnetic_atom": -3.8}, {"order": "no moments", "energy_meV_per_magnetic_atom": 0}]}, "ground_state": {"method": "r²SCAN", "program": "dft", "energy_above_hull_meV_per_atom": 12}, "notes_on_the_results": {"notes": ["By their coarse meshes of k-points, the list's energies can be several meV off.", "Spins are opposed in all of the V–V pairs at 2.77 Å and in none at 3.92 Å. The spins form alternating (111) layers, 2.0 Å apart. Only some starts reach its moments, and DFT often gives such a metal moments that the real one lacks, so this one's may not be real.", "This is the lowest state found from nine collinear starts. The list's distances and energies, per V, are from rougher runs with fewer k-points, on the structure relaxed from parallel spins. With the two compared states relaxed and with the full k-points, this state lies 123 meV per V below the state without moments."]}}